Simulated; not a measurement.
{"formula": "Hf4TaRu5", "space_group": "P4/mmm", "property": "Bader charges", "method": {"name": "r²SCAN, with Bader's analysis of the density", "program": "our DFT code", "known_error": "In our tests on over 100 crystals, our DFT code's and VASP's mean charges of an element differed by 0.01 e in the median, and by about 0.3 e at most, in perchlorates, where our DFT code's match a calculation with all the electrons."}, "notes": ["Sites are numbered by element in the order of the structure's list, and are given only where an element's atoms differ by 0.05 e or more.", "A Bader charge is not an oxidation state: in a salt it's usually smaller, and in an alloy it also counts how the atoms share the space.", "Our own script averages the atoms' charges, and gives any maximum of the density on a bond between two like atoms of a non-metal or metalloid to those atoms.", "Electrons between the atoms, as in an electride, count as an atom's unless the density has a maximum there.", "The values leave out spin–orbit coupling."], "values": {"mean_charges_e": {"Hf": 1.57, "Ta": 1.22, "Ru": -1.5}, "charges_of_unlike_sites_e": {"Ru1": -1.58, "Ru2": -1.38, "Ru3": -1.58}, "mean_basin_volumes_Å3": {"Hf": 12.8, "Ta": 13.8, "Ru": 20.2}}, "structure": {"cell": {"a": 3.214, "c": 16.064}, "sites": [["Hf", "2g", 0, 0, 0.1986], ["Hf", "2g", 0, 0, 0.3994], ["Ta", "1a", 0, 0, 0], ["Ru", "1d", 0.5, 0.5, 0.5], ["Ru", "2h", 0.5, 0.5, 0.0956], ["Ru", "2h", 0.5, 0.5, 0.2979]], "relaxed_in": "r²SCAN", "starting_structure": "a calculated one from the Alexandria database"}, "ground_state": {"method": "r²SCAN", "program": "our DFT code", "energy_above_hull_meV_per_atom": 17, "magnetic_order": "none"}, "run_times": {"this_property": ["Our DFT code, r²SCAN single point with Bader charges (10 atoms, 512 k-points): 34 s on 4 vCPUs (AMD EPYC)."]}}